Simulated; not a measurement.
{"formula": "MnTa4S8", "space_group": "P6_3/mmc", "property": "shifts of the vibrations at Γ with pressure", "method": {"name": "harmonic modes at Γ, from force constants by displacements in r²SCAN, in cells with 2% less and more volume, with the shape and atoms relaxed, in the same magnetic order", "program": "The DFT code, with our own scripts for the modes and their slopes", "known_error": "In our only test on a metal, Sb, the slope was nearly twice the measured one, while in 14 insulators without moments, half of 62 measured slopes, all under 10 cm⁻¹ per GPa, were met within 0.4."}, "notes": ["A Grüneisen parameter is −d ln ν/d ln V, and a slope is that times the frequency over the bulk modulus, both at zero pressure and 0 K.", "Under 50 cm⁻¹ neither a Grüneisen parameter nor a slope counts as a value, since a small error in the forces can change them much.", "In our tests, two codes' Grüneisen parameters differed by up to 0.15 for lines above 170 cm⁻¹, and mostly by up to 0.4 for those from 90 to 150, and none under 90 was compared. For a line near 90 cm⁻¹ that pressure softens fast, they were −5.9 and −4.4.", "In our tests on 20 non-magnetic metals in r²SCAN, 1.5 times the k-points along each axis changed the highest line's Grüneisen parameter by 3% or less in 18, and by 10 and 14% in the other two.", "The magnetic order lowers the symmetry, and so splits some lines. Their means are given.", "The k-points can move a metal's low modes far: in our tests a denser mesh raised one by half in one metal, and made a large imaginary one real in another.", "The values leave out spin–orbit coupling.", "The remaining notes are on the crystal's structure and ground state.", "Without a U, r²SCAN can turn an insulating sulfide or selenide with moments into a metal, as r²SCAN did GaV₄S₈ in our tests, though most such metals had no gap in HSE06 either.", "r²SCAN can give a metal moments that are too large, or that the real one lacks, and can choose the wrong order."], "caution": "Some of these results are doubtful; see the notes after them.", "structure": {"cell": {"a": 6.678, "c": 12.568}, "sites": [["Mn", "2a", 0, 0, 0], ["Ta", "2b", 0, 0, 0.25], ["Ta", "6h", 0.4933, 0.9866, 0.25], ["S", "4f", "1/3", "2/3", 0.1228], ["S", "12k", 0.1685, 0.337, 0.6272]], "relaxed_in": "r²SCAN", "starting_structure": "a calculated one from the Materials Project"}, "values": {"highest_mode_slope_cm-1_per_GPa": 2.4, "highest_mode_gruneisen_parameter": 0.38, "least_gruneisen_parameter_of_modes_from_50_cm-1": 0.38, "modes": [{"frequency_cm-1": 37, "symmetry": "E2g", "allowed_in": "Raman", "gruneisen_parameter": null, "slope_cm-1_per_GPa": null, "kinetic_energy_and_motion": "Ta 76%, S 24%"}, {"frequency_cm-1": 56, "symmetry": "B1g", "allowed_in": "neither Raman nor infrared", "gruneisen_parameter": 3.0, "slope_cm-1_per_GPa": 2.7, "kinetic_energy_and_motion": "Ta 78%, S 22%"}, {"frequency_cm-1": 96, "symmetry": "E1u", "allowed_in": "infrared", "gruneisen_parameter": 2.5, "slope_cm-1_per_GPa": 3.8, "kinetic_energy_and_motion": "Ta 68%, Mn 25%"}, {"frequency_cm-1": 108, "symmetry": "E2g", "allowed_in": "Raman", "gruneisen_parameter": 1.3, "slope_cm-1_per_GPa": 2.2, "kinetic_energy_and_motion": "Ta 86%"}, {"frequency_cm-1": 112, "symmetry": "E1u", "allowed_in": "infrared", "gruneisen_parameter": 0.7, "slope_cm-1_per_GPa": 1.2, "kinetic_energy_and_motion": "Ta 72%, S 17%"}, {"frequency_cm-1": 121, "symmetry": "E2u", "allowed_in": "neither Raman nor infrared", "gruneisen_parameter": 1.3, "slope_cm-1_per_GPa": 2.5, "kinetic_energy_and_motion": "Mn 50%, Ta 41%"}, {"frequency_cm-1": 121, "symmetry": "A2g", "allowed_in": "neither Raman nor infrared", "gruneisen_parameter": 0.4, "slope_cm-1_per_GPa": 0.7, "kinetic_energy_and_motion": "Ta 86%"}, {"frequency_cm-1": 122, "symmetry": "B1u", "allowed_in": "neither Raman nor infrared", "gruneisen_parameter": 0.5, "slope_cm-1_per_GPa": 1.0, "kinetic_energy_and_motion": "Ta 87%"}, {"frequency_cm-1": 122, "symmetry": "E1g", "allowed_in": "Raman", "gruneisen_parameter": 0.4, "slope_cm-1_per_GPa": 0.8, "kinetic_energy_and_motion": "Ta 86%"}, {"frequency_cm-1": 124, "symmetry": "E2g", "allowed_in": "Raman", "gruneisen_parameter": 1.0, "slope_cm-1_per_GPa": 1.9, "kinetic_energy_and_motion": "Ta 91%"}, {"frequency_cm-1": 127, "symmetry": "B1g", "allowed_in": "neither Raman nor infrared", "gruneisen_parameter": 1.0, "slope_cm-1_per_GPa": 2.0, "kinetic_energy_and_motion": "Ta 86%"}, {"frequency_cm-1": 131, "symmetry": "A2u", "allowed_in": "infrared", "gruneisen_parameter": 1.3, "slope_cm-1_per_GPa": 2.6, "kinetic_energy_and_motion": "Ta 87%"}, {"frequency_cm-1": 134, "symmetry": "E2u", "allowed_in": "neither Raman nor infrared", "gruneisen_parameter": 1.9, "slope_cm-1_per_GPa": 4.2, "kinetic_energy_and_motion": "Ta 47%, Mn 45%"}, {"frequency_cm-1": 138, "symmetry": "A1g", "allowed_in": "Raman", "gruneisen_parameter": 1.1, "slope_cm-1_per_GPa": 2.5, "kinetic_energy_and_motion": "Ta 92%"}, {"frequency_cm-1": 139, "symmetry": "B2u", "allowed_in": "neither Raman nor infrared", "gruneisen_parameter": 1.3, "slope_cm-1_per_GPa": 2.9, "kinetic_energy_and_motion": "Ta 85%"}, {"frequency_cm-1": 151, "symmetry": "E1u", "allowed_in": "infrared", "gruneisen_parameter": 2.3, "slope_cm-1_per_GPa": 5.5, "kinetic_energy_and_motion": "Mn 55%, Ta 45%"}, {"frequency_cm-1": 178, "symmetry": "B2u", "allowed_in": "neither Raman nor infrared", "gruneisen_parameter": 2.74, "slope_cm-1_per_GPa": 7.8, "kinetic_energy_and_motion": "Mn 89%; stretches Mn–S"}, {"frequency_cm-1": 182, "symmetry": "A2u", "allowed_in": "infrared", "gruneisen_parameter": 2.71, "slope_cm-1_per_GPa": 7.8, "kinetic_energy_and_motion": "Mn 90%; stretches Mn–S"}, {"frequency_cm-1": 263, "symmetry": "E1g", "allowed_in": "Raman", "gruneisen_parameter": 0.52, "slope_cm-1_per_GPa": 2.2, "kinetic_energy_and_motion": "S 100%; stretches Ta–S"}, {"frequency_cm-1": 263, "symmetry": "E2u", "allowed_in": "neither Raman nor infrared", "gruneisen_parameter": 0.63, "slope_cm-1_per_GPa": 2.6, "kinetic_energy_and_motion": "S 98%"}, {"frequency_cm-1": 285, "symmetry": "A2g", "allowed_in": "neither Raman nor infrared", "gruneisen_parameter": 0.9, "slope_cm-1_per_GPa": 4.1, "kinetic_energy_and_motion": "S 86%; stretches Ta–S"}, {"frequency_cm-1": 286, "symmetry": "E2g", "allowed_in": "Raman", "gruneisen_parameter": 0.63, "slope_cm-1_per_GPa": 2.9, "kinetic_energy_and_motion": "S 84%, Ta 16%; stretches Ta–S"}, {"frequency_cm-1": 288, "symmetry": "B1u", "allowed_in": "neither Raman nor infrared", "gruneisen_parameter": 0.99, "slope_cm-1_per_GPa": 4.5, "kinetic_energy_and_motion": "S 87%; stretches Ta–S"}, {"frequency_cm-1": 289, "symmetry": "E1g", "allowed_in": "Raman", "gruneisen_parameter": 0.7, "slope_cm-1_per_GPa": 3.2, "kinetic_energy_and_motion": "S 96%; stretches Ta–S"}, {"frequency_cm-1": 290, "symmetry": "B2g", "allowed_in": "neither Raman nor infrared", "gruneisen_parameter": 0.59, "slope_cm-1_per_GPa": 2.7, "kinetic_energy_and_motion": "S 100%; stretches Ta–S"}, {"frequency_cm-1": 291, "symmetry": "E1u", "allowed_in": "infrared", "gruneisen_parameter": 0.71, "slope_cm-1_per_GPa": 3.3, "kinetic_energy_and_motion": "S 83%, Ta 16%; stretches Ta–S"}, {"frequency_cm-1": 292, "symmetry": "E2u", "allowed_in": "neither Raman nor infrared", "gruneisen_parameter": 0.45, "slope_cm-1_per_GPa": 2.1, "kinetic_energy_and_motion": "S 99%; stretches Ta–S"}, {"frequency_cm-1": 295, "symmetry": "A1u", "allowed_in": "neither Raman nor infrared", "gruneisen_parameter": 0.73, "slope_cm-1_per_GPa": 3.4, "kinetic_energy_and_motion": "S 100%; stretches Ta–S"}, {"frequency_cm-1": 302, "symmetry": "E1g", "allowed_in": "Raman", "gruneisen_parameter": 0.79, "slope_cm-1_per_GPa": 3.8, "kinetic_energy_and_motion": "S 100%"}, {"frequency_cm-1": 313, "symmetry": "E2u", "allowed_in": "neither Raman nor infrared", "gruneisen_parameter": 1.16, "slope_cm-1_per_GPa": 5.7, "kinetic_energy_and_motion": "S 98%"}, {"frequency_cm-1": 317, "symmetry": "B1g", "allowed_in": "neither Raman nor infrared", "gruneisen_parameter": 0.38, "slope_cm-1_per_GPa": 1.9, "kinetic_energy_and_motion": "S 91%; stretches Ta–S"}, {"frequency_cm-1": 318, "symmetry": "A2u", "allowed_in": "infrared", "gruneisen_parameter": 0.78, "slope_cm-1_per_GPa": 3.9, "kinetic_energy_and_motion": "S 92%; stretches Ta–S"}, {"frequency_cm-1": 319, "symmetry": "E2g", "allowed_in": "Raman", "gruneisen_parameter": 0.49, "slope_cm-1_per_GPa": 2.5, "kinetic_energy_and_motion": "S 77%, Ta 23%; stretches Ta–S"}, {"frequency_cm-1": 319, "symmetry": "E1u", "allowed_in": "infrared", "gruneisen_parameter": 0.61, "slope_cm-1_per_GPa": 3.1, "kinetic_energy_and_motion": "S 77%, Ta 22%; stretches Ta–S"}, {"frequency_cm-1": 336, "symmetry": "E1u", "allowed_in": "infrared", "gruneisen_parameter": 0.44, "slope_cm-1_per_GPa": 2.3, "kinetic_energy_and_motion": "S 95%; stretches Ta–S"}, {"frequency_cm-1": 340, "symmetry": "E1g", "allowed_in": "Raman", "gruneisen_parameter": 0.55, "slope_cm-1_per_GPa": 3.0, "kinetic_energy_and_motion": "S 90%; stretches Ta–S"}, {"frequency_cm-1": 341, "symmetry": "E2g", "allowed_in": "Raman", "gruneisen_parameter": 0.61, "slope_cm-1_per_GPa": 3.3, "kinetic_energy_and_motion": "S 96%; stretches Ta–S"}, {"frequency_cm-1": 343, "symmetry": "E2u", "allowed_in": "neither Raman nor infrared", "gruneisen_parameter": 0.65, "slope_cm-1_per_GPa": 3.5, "kinetic_energy_and_motion": "S 89%; stretches Ta–S"}, {"frequency_cm-1": 351, "symmetry": "A1g", "allowed_in": "Raman", "gruneisen_parameter": 0.47, "slope_cm-1_per_GPa": 2.6, "kinetic_energy_and_motion": "S 100%; stretches Ta–S"}, {"frequency_cm-1": 352, "symmetry": "B2u", "allowed_in": "neither Raman nor infrared", "gruneisen_parameter": 0.48, "slope_cm-1_per_GPa": 2.7, "kinetic_energy_and_motion": "S 98%; stretches Ta–S"}, {"frequency_cm-1": 352, "symmetry": "A2u", "allowed_in": "infrared", "gruneisen_parameter": 0.8, "slope_cm-1_per_GPa": 4.5, "kinetic_energy_and_motion": "S 88%; stretches Ta–S"}, {"frequency_cm-1": 354, "symmetry": "B1g", "allowed_in": "neither Raman nor infrared", "gruneisen_parameter": 0.81, "slope_cm-1_per_GPa": 4.6, "kinetic_energy_and_motion": "S 94%; stretches Ta–S"}, {"frequency_cm-1": 363, "symmetry": "E2g", "allowed_in": "Raman", "gruneisen_parameter": 0.65, "slope_cm-1_per_GPa": 3.8, "kinetic_energy_and_motion": "S 97%; stretches Ta–S"}, {"frequency_cm-1": 367, "symmetry": "B2u", "allowed_in": "neither Raman nor infrared", "gruneisen_parameter": 0.87, "slope_cm-1_per_GPa": 5.1, "kinetic_energy_and_motion": "S 95%; stretches Ta–S"}, {"frequency_cm-1": 373, "symmetry": "A2u", "allowed_in": "infrared", "gruneisen_parameter": 0.57, "slope_cm-1_per_GPa": 3.4, "kinetic_energy_and_motion": "S 77%, Ta 22%; stretches Ta–S"}, {"frequency_cm-1": 374, "symmetry": "A1g", "allowed_in": "Raman", "gruneisen_parameter": 0.66, "slope_cm-1_per_GPa": 3.9, "kinetic_energy_and_motion": "S 94%; stretches Ta–S"}, {"frequency_cm-1": 375, "symmetry": "E1u", "allowed_in": "infrared", "gruneisen_parameter": 0.86, "slope_cm-1_per_GPa": 5.1, "kinetic_energy_and_motion": "S 96%; stretches Ta–S"}, {"frequency_cm-1": 388, "symmetry": "B1g", "allowed_in": "neither Raman nor infrared", "gruneisen_parameter": 0.66, "slope_cm-1_per_GPa": 4.1, "kinetic_energy_and_motion": "S 79%, Ta 21%; stretches Ta–S"}, {"frequency_cm-1": 393, "symmetry": "A1g", "allowed_in": "Raman", "gruneisen_parameter": 0.5, "slope_cm-1_per_GPa": 3.1, "kinetic_energy_and_motion": "S 98%; stretches Ta–S"}, {"frequency_cm-1": 393, "symmetry": "B2u", "allowed_in": "neither Raman nor infrared", "gruneisen_parameter": 0.38, "slope_cm-1_per_GPa": 2.4, "kinetic_energy_and_motion": "S 96%; stretches Ta–S"}], "bulk_modulus_GPa": 63, "percent_change_of_axes_for_1_percent_of_volume": {"a": 0.18, "c": 0.65}}, "ground_state": {"method": "r²SCAN", "program": "dft", "energy_above_hull_meV_per_atom": 0, "magnetic_order": "ferromagnetic"}, "notes_on_the_results": {"notes": ["If it's really a metal, free electrons largely hide the infrared lines.", "A separate calculation of its harmonic spectrum, by frozen waves, found no imaginary mode at its own wavevectors."]}, "run_times": {"this_property": ["r²SCAN relaxation in a fixed cell, 6 runs (26 atoms, 180 k-points, spin-polarised): from 66 s (3 steps) to 2.2 min (5 steps) on 16 vCPUs, summing to 9.9 min.", "r²SCAN finite-difference Γ-point phonons with their ground state, 3 runs (26 atoms, 180 k-points, spin-polarised): 40 to 52 min each on 16 vCPUs (AMD EPYC), summing to 2.2 h.", "Together these used 38 vCPU-hours."]}}